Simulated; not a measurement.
{"formula": "BaSb", "space_group": "P-6m2", "property": "phonon spectrum", "method": {"name": "harmonic phonons by finite displacements in r²SCAN+rVV10", "program": "The DFT code for the forces and phonopy 4.13 for the interpolation, with our own scripts for the force constants and sums", "known_error": "In our tests of r²SCAN on insulators without moments, the highest optical frequency at Γ, without any longitudinal shift, was typically 1.3% from the measured one (91 crystals) and the entropy at 298 K 1.2% (62), with nine in ten within about 6 and 4%, but one soft polar mode was 30% too low."}, "notes": ["The force constants are from frozen waves at 4 distinct wavevectors, on a superlattice that is at least 10 Å across.", "The LO–TO splitting is from Born charges and ε∞ found by perturbation theory with r²SCAN.", "The optical frequencies at Γ are without the shift of the longitudinal modes.", "The sums over the modes are given whether or not the crystal survives to each temperature, and leave out anharmonicity and thermal expansion.", "An instability between the calculated wavevectors could be missed, as could a weak one to a uniform strain.", "The Debye temperature is that of a Debye spectrum with the same mean frequency, and can lie far from the usual one, which rests on the sound waves.", "The dispersion's lines are in the reciprocal axes of the conventional cell, and run from Γ up to the wave that doubles the primitive cell. A point with * is interpolated, which is least sure for the lowest branches, and can make a real mode imaginary. At ζ = 0 the longitudinal modes have their shift for that direction.", "The values leave out spin–orbit coupling.", "The remaining notes are on the crystal's structure and ground state.", "With spin–orbit coupling a gap in r²SCAN+rVV10 is usually too narrow, so it needn't be nearer the real one than the gap without."], "caution": "The crystal's structure or ground state is in some doubt; see the notes after the results.", "values": {"has_imaginary_modes": false, "highest_frequency_cm-1": 144, "optical_frequencies_at_gamma_cm-1": [82, 83, 83, 85, 85, 97, 123, 123, 130], "highest_longitudinal_frequency_at_gamma_cm-1": 144, "frequencies_at_zone_boundary_cm-1": {"A": [38, 38, 57, 57, 57, 82, 104, 106, 106, 121, 121, 143], "M": [39, 46, 65, 71, 71, 74, 85, 99, 106, 113, 124, 133], "L": [46, 48, 62, 62, 73, 85, 89, 106, 109, 116, 118, 140]}, "dispersion_cm-1": {"(ζ, 0, 0)": {"ζ = 0": [0, 0, 0, 82, 83, 83, 85, 88, 97, 123, 130, 144], "ζ = 1/8*": [16, 17, 31, 79, 82, 83, 83, 86, 100, 123, 130, 142], "ζ = 1/4*": [28, 32, 60, 71, 78, 79, 80, 84, 103, 124, 129, 137], "ζ = 3/8*": [36, 43, 65, 73, 75, 75, 85, 85, 105, 122, 124, 134], "ζ = 1/2": [39, 46, 65, 71, 71, 74, 85, 99, 106, 113, 124, 133]}, "(ζ, ζ, 0)": {"ζ = 0": [0, 0, 0, 82, 83, 83, 85, 88, 97, 123, 130, 144], "ζ = 1/6*": [36, 36, 65, 68, 73, 77, 83, 86, 104, 123, 129, 135], "ζ = 1/4*": [48, 52, 61, 65, 71, 75, 88, 93, 105, 117, 124, 133], "ζ = 1/3*": [50, 62, 62, 63, 65, 73, 90, 101, 105, 109, 123, 132], "ζ = 1/2": [39, 46, 65, 71, 71, 74, 85, 99, 106, 113, 124, 133]}, "(0, 0, ζ)": {"ζ = 0": [0, 0, 0, 83, 83, 85, 85, 96, 98, 123, 123, 130], "ζ = 1/8*": [12, 12, 20, 76, 76, 92, 92, 96, 97, 123, 123, 132], "ζ = 1/4*": [24, 24, 37, 68, 68, 91, 99, 99, 100, 122, 122, 137], "ζ = 3/8*": [34, 34, 51, 61, 61, 86, 103, 104, 104, 121, 121, 141], "ζ = 1/2": [38, 38, 57, 57, 57, 82, 104, 106, 106, 121, 121, 143]}}, "density_of_states": {"bin_width_cm-1": 10, "percent_of_modes": [0, 0, 1, 5, 9, 5, 14, 10, 13, 7, 11, 7, 10, 7, 2]}, "mean_frequency_cm-1": 86, "mean_frequency_by_element_cm-1": {"Ba": 82, "Sb": 90}, "debye_temperature_of_the_mean_frequency_K": 165, "widest_gap_cm-1": 0, "zero_point_energy_meV_per_atom": 16.0, "vibrational_free_energy_meV_per_atom": {"50 K": 14, "100 K": 5, "200 K": -28, "298 K": -73, "600 K": -256, "1000 K": -559}, "vibrational_entropy_J_per_K_mol_atoms": {"50 K": 10.0, "100 K": 23.2, "200 K": 39.2, "298 K": 48.9, "600 K": 66.2, "1000 K": 78.9}, "isochoric_heat_capacity_J_per_K_mol_atoms": {"50 K": 15.4, "100 K": 21.7, "200 K": 24.1, "298 K": 24.5, "600 K": 24.8, "1000 K": 24.9}, "isochoric_specific_heat_at_298_K_J_per_g_K": 0.189, "mean_on_site_force_constant_N_per_m": {"Ba": 61, "Sb": 66}, "rms_displacement_along_one_axis_at_298_K_Å": {"Ba": 0.115, "Sb": 0.117}, "rms_displacement_along_one_axis_at_0_K_Å": {"Ba": 0.042, "Sb": 0.043}, "rms_displacement_by_axis_at_298_K_Å": {"Ba": {"c": 0.121, "perpendicular to c": 0.112}, "Sb": {"c": 0.112, "perpendicular to c": 0.119}}}, "structure": {"cell": {"a": 5.434, "c": 6.685}, "sites": [["Ba", "1a", 0, 0, 0], ["Ba", "1d", "1/3", "2/3", 0.5], ["Sb", "2i", "2/3", "1/3", 0.2238]], "relaxed_in": "r²SCAN+rVV10", "starting_structure": "a calculated one from the Alexandria database"}, "ground_state": {"method": "r²SCAN+rVV10", "program": "dft", "energy_above_hull_meV_per_atom": 24, "magnetic_order": "none"}, "notes_on_the_results": {"notes": ["The zone's boundary is listed only where a wave doubles the cell. The softest mode there has 60% of its kinetic energy on Sb and 40% on Ba, and moves the atoms mostly perpendicular to c.", "The spectrum has no gap wider than 6 cm⁻¹.", "The remaining notes are on the crystal's structure and ground state.", "Another structure of this formula, one from OQMD in space group P-62m, lies 22 meV per atom below the crystal.", "In r²SCAN+rVV10, a gap as narrow as this crystal's is often half the real one, or less."]}, "run_times": {"this_property": ["r²SCAN+rVV10 single point (4 atoms, 384 k-points): 12 s on 4 vCPUs (AMD EPYC).", "r²SCAN+rVV10 single point, 16 runs: from 10 s (4 atoms, 384 k-points) to 36 s (8 atoms, 192 k-points) on 16 vCPUs, summing to 4.5 min.", "r²SCAN DFPT permittivity and Born charges with their ground state (4 atoms, 180 k-points, 2,700-point k-mesh for the density and further k-points of its own for the field's response): 5.7 min on 4 vCPUs (AMD EPYC).", "phonopy, phonon spectrum and thermal properties from given force constants (4 atoms): 2 s on 4 vCPUs (AMD EPYC).", "phonopy, phonon density of states from given force constants (4 atoms): 2 s on 4 vCPUs (AMD EPYC).", "phonopy, phonon dispersion from given force constants (4 atoms): 2 s on 4 vCPUs (AMD EPYC).", "Together these used 97 vCPU-minutes."]}}